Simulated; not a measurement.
{"formula": "SrGaF6", "space_group": "Fm-3m", "property": "relaxed structure and formation energy", "method": {"name": "r²SCAN", "program": "dft", "known_error": "On oxides and halides in our tests, it missed measured formation enthalpies by 0.07 eV per atom and volumes by 1% on average. Its competing phases and elements may have used any of our builds. Put on one zero, their energies agreed within 0.13 meV per atom in nine of ten, but about one magnetic run in fifty ended in another state."}, "notes": ["A learned potential took the relaxation's first steps, and DFT finished it. No distortion of lower symmetry was looked for, except any that an order of spins or orbitals brings, so the crystal may be unstable against one.", "The hull is built from a list of measured and predicted phases of these elements, in the same method. Most of those were relaxed by a learned potential and then loosely by DFT, which in a few left the potential's cell as it was.", "The states at the Fermi level are averaged over about 0.1 eV.", "The formation energy is relative to fcc Sr (ferromagnetic in r²SCAN, unlike the real metal; the moments lower that metal by about 8 meV per Sr atom), α-Ga and F₂ molecules.", "Our list of phases has no other structure of this formula, so none was compared.", "r²SCAN can give a metal moments that are too large, or that the real one lacks, and can choose the wrong order."], "caution": "Some of these results are doubtful; see the notes after them.", "structure": {"cell": {"a": 8.581}, "sites": [["Sr", "4a", 0, 0, 0], ["Ga", "4b", 0.5, 0.5, 0.5], ["F", "24e", 0.281, 0, 0]], "relaxed_in": "r²SCAN", "before_relaxation": {"source": "a calculated one from the Alexandria database", "space_group": "Fm-3m", "cell": {"a": 8.677}, "sites": [["Sr", "4a", 0, 0, 0], ["Ga", "4b", 0.5, 0.5, 0.5], ["F", "24e", 0.28, 0, 0]]}}, "values": {"formation_energy_eV_per_atom": -2.891, "energy_above_hull_meV_per_atom": 187, "cohesive_energy_eV_per_atom": 4.13, "band_gap_eV": 0.0, "states_at_fermi_level_per_eV_per_atom": 1.35, "unenhanced_sommerfeld_coefficient_mJ_per_K2_per_mol_of_atoms": 3.17, "density_g_per_cm3": 2.85, "volume_Å3_per_atom": 19.75, "magnetic_order": "ferromagnetic", "kind_of_order_is_decided_in_this_method": false, "net_moment_μB_per_formula_unit": 1.0, "dimensions_of_bonding": 3, "is_polar": false, "nearest_neighbours_Å": {"Ga–F": 1.88, "Sr–F": 2.41}, "neighbours": {"Sr": "6 F at 2.41 Å [SrF₆ octahedron]", "Ga": "6 F at 1.88 Å [GaF₆ octahedron]", "F": "1 Ga at 1.88 Å and 1 Sr at 2.41 Å"}, "lowest_mixture_of_other_formulas": [{"formula": "SrGaF5", "space_group": "P2_1/c", "share_of_atoms": 0.875, "formation_energy_eV_per_atom": -3.512, "structure_is_by_analogy": true}, {"formula": "F2", "space_group": "C2/c", "share_of_atoms": 0.125, "formation_energy_eV_per_atom": -0.048, "structure_is_from": "the Materials Project"}], "energy_above_that_mixture_meV_per_atom": 187}, "notes_on_the_results": {"notes": ["Through its 6 F, Sr shares corners with 6 Ga. Through its 6 F, Ga shares corners with 6 Sr.", "The magnetic order is undecided, since the lowest states are too close to rank with confidence.", "The crystal's carriers and moments are those of holes in its anions' p bands. A functional without exact exchange spreads such holes too far, and so can a hybrid on the same symmetric structure. A real crystal would probably trap them, on single anions or in bonds between two, and not be a magnetic metal."]}, "run_times": {"relaxation_and_ground_state": ["The learned potential PET-MAD, first guess at the structure, which DFT may not use (8 atoms): 11 s on 4 vCPUs (Intel Xeon).", "r²SCAN single point, 13 runs: from 5 s (8 atoms, 4×4×4 k-mesh, spin-polarised) to 33 s (8 atoms, 6×6×6 k-mesh, spin-polarised, light settings) on 4 vCPUs, summing to 3.5 min.", "r²SCAN single point (16 atoms, 256 k-points, spin-polarised): 13 s on 16 vCPUs (AMD EPYC).", "r²SCAN relaxation (8 atoms, 6×6×6 k-mesh, spin-polarised, 5 steps): 13 s on 4 vCPUs (AMD EPYC).", "r²SCAN relaxation (16 atoms, 256 k-points, spin-polarised, 5 steps): 18 s on 16 vCPUs (AMD EPYC).", "r²SCAN single point with band energies (8 atoms, 8×8×8 k-mesh, bands at 68 k-points, spin-polarised): 8 s on 16 vCPUs (AMD EPYC).", "r²SCAN single point with band energies (8 atoms, 8×8×8 k-mesh, bands at 2 k-points, spin-polarised): 10 s on 4 vCPUs (AMD EPYC).", "Together these used 27 vCPU-minutes."]}}